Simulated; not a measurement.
{"material": "amorphous Hf₉₀Ge₅Te₅ oxide", "nominal_atomic_percent": {"Ge": 1.67, "Hf": 30.0, "O": 66.67, "Te": 1.67}, "how_its_cells_were_made": "The learned potential PET-MAD-S 1.6 cooled 6 melts of about 100 atoms (starting temperature 4100 to 4500 K) at 90 to 99 K/ps, with its pressure corrected to DFT's, to 45% of their starting temperature, and then to 300 K in a few ps. VASP, in r²SCAN+rVV10 without spin, then relaxed each glass's atoms and volume at 0 K. Springs kept the hot anions from pairing. So fast a quench leaves more disorder than a real glass has, and the composition may really crystallise or unmix.", "cells": 6, "density": {"method": "The volume that VASP's r²SCAN+rVV10 gave after the learned potential's quench.", "known_error": "It was 4% from the measured density (root mean square) in 45 oxide glasses and dense films.", "g_per_cm3": 9.04}, "thermal_conductivity": {"method": "Calculated by the harmonic theory of Allen and Feldman, in r²SCAN+rVV10 without spin, by our plane-wave PAW DFT code. That relaxed each cell's atoms again at its volume, to 0.003 eV/Å, and found its force constants by perturbation theory, at 500 eV and Γ. They were interpolated to 4×4×4 wavevectors, with the long-ranged forces of the Born charges. A mode's diffusivity sums its couplings to the others by the heat flux, and we gave that sum's delta function a Gaussian's standard deviation of 1.1 to 1.2 meV, which is four spacings of the lower half of the modes. The modes have Bose–Einstein statistics, and the structure is frozen at every temperature. Anharmonicity, the long free paths of sound waves, any electrons' heat and a film's interfaces are left out.", "known_error": "It usually reads low, and it failed its check on films. For about 55 bulk oxide glasses at room temperature, it gave a median 0.8 of the measured value, and 0.65 to 1.1 for eight in ten. About a quarter of those were measured as diffusivities, which we multiplied by our own heat capacities. For 19 oxide and nitride films the median was 0.8 too, but that range was 0.5 to 1.6, and it predicted the changes between one laboratory's films no better than assuming none. In–Zn and In–Ga–Zn oxides read 0.45 to 0.75, and no oxide of Hf or Zr could be checked. Other temperatures are nearly unchecked, and the cold values can be much lower still, as Si₃N₄'s was at 100 K.", "numerical_tests": "In tests on three to fourteen oxide cells each, other k-points, a higher cutoff or HSE06 moved the value at 300 K by under 2%. Twice the atoms moved Al₂O₃'s by 2%, and SiO₂'s by −1 ± 8%. VASP's force constants, with our own sum, agreed within 3% in two cells.", "at_300_k_w_per_m_k": 0.813, "its_standard_error_over_the_cells": 0.02, "by_cell_at_300_k_w_per_m_k": {"1": 0.799, "2": 0.815, "3": 0.747, "4": 0.884, "5": 0.819, "6": 0.816}, "thermal_diffusivity_at_300_k_mm2_per_s": 0.322, "by_temperature_w_per_m_k": {"100 K": 0.395, "150 K": 0.547, "200 K": 0.664, "250 K": 0.751, "300 K": 0.813, "400 K": 0.892, "500 K": 0.936, "600 K": 0.962}}, "minimum_thermal_conductivity": {"method": "Cahill and Pohl's formula, for comparison, with the speeds of sound from Voigt's averages of VASP's r²SCAN+rVV10 elastic constants. For those a learned potential proposed how the ions follow a strain.", "known_error": "For about 75 oxides and nitrides, the value at 300 K was a median 1.0 times the measured one, and 0.7 to 1.6 for eight in ten. Such cells' Young's moduli average about a fifth under the measured ones, so the speeds are probably a tenth low.", "longitudinal_and_transverse_speeds_km_per_s": [4.57, 2.46], "at_300_k_w_per_m_k": 0.9, "at_high_temperature_w_per_m_k": 0.99}, "thermodynamics": {"method": "Our harmonic sums over the same r²SCAN+rVV10 modes of our DFT code, at constant volume.", "known_error": "They weren't checked against measurements. They leave out anharmonicity, expansion, the glass transition and the configurational entropy.", "heat_capacity_j_per_g_k": {"100 K": 0.118, "150 K": 0.175, "200 K": 0.22, "250 K": 0.254, "300 K": 0.279, "400 K": 0.311, "500 K": 0.329, "600 K": 0.34}, "vibrational_entropy_at_300_k_j_per_k_and_mole_of_atoms": 20.3, "zero_point_energy_mev_per_atom": 67.9}, "vibrations": {"method": "Our sums over the same harmonic r²SCAN+rVV10 modes and Allen–Feldman diffusivities of our DFT code, with the cells pooled. A participation ratio is 1 where all atoms share a mode's energy equally.", "known_error": "They weren't checked against measurements. In four cells of various glasses, VASP's wavenumbers agreed within about 5 cm⁻¹ (root mean square). So small a cell describes the lowest band poorly, and overstates a localised mode's participation ratio.", "columns": ["per cent of the modes", "their mean diffusivity in mm²/s", "per cent of the conductivity at 300 K", "their mean participation ratio at Γ", "per cent of the infrared intensity at Γ, by the Born charges of every cell"], "by_wavenumber_per_cm": {"0 to 50": [1.8, 0.767, 5.7, 0.18, 0.1], "50 to 100": [8.4, 0.437, 15.0, 0.24, 0.8], "100 to 150": [10.2, 0.372, 15.1, 0.26, 1.5], "150 to 200": [9.1, 0.318, 11.2, 0.32, 3.3], "200 to 250": [8.2, 0.233, 7.1, 0.35, 6.5], "250 to 300": [6.8, 0.252, 6.1, 0.34, 11.2], "300 to 350": [6.7, 0.286, 6.4, 0.34, 15.3], "350 to 400": [6.5, 0.313, 6.4, 0.33, 14.7], "400 to 450": [6.8, 0.309, 6.2, 0.32, 11.6], "450 to 500": [7.0, 0.299, 5.7, 0.32, 9.5], "500 to 550": [6.4, 0.287, 4.6, 0.31, 7.3], "550 to 600": [5.5, 0.281, 3.5, 0.27, 5.1], "600 to 650": [4.4, 0.299, 2.7, 0.26, 4.4], "650 to 700": [3.3, 0.319, 1.9, 0.28, 2.4], "700 to 750": [3.9, 0.246, 1.6, 0.23, 1.8], "750 to 800": [2.7, 0.168, 0.7, 0.15, 1.8], "800 to 850": [1.5, 0.088, 0.2, 0.07, 1.3], "850 to 900": [0.8, 0.053, 0.0, 0.04, 0.8], "900 to 950": [0.1, 0.11, 0.0, 0.02, 0.4], "950 to 1000": [0.1, 0.016, 0.0, 0.02, 0.0]}}, "dielectric_response": {"method": "Perturbation theory in r²SCAN+rVV10 by our DFT code, on a shifted 2×2×2 mesh, with the ions' part from the harmonic modes at Γ. One soft mode can dominate that part in a cell, so these are medians over every cell.", "known_error": "These weren't themselves checked against measurements. In 356 oxide cells both constants were a median 2% above those of a method in VASP, whose static constant erred by about 25% against measured oxides. That one was 1.6 to 1.8 times too high for five of nine films with much La or Zr, and only 0.4 to 0.6 of the four highest measured constants, those of Nb₂O₅, SrTa₂O₆, LaLuO₃ and a bismuth borate.", "electronic_dielectric_constant": 4.46, "static_dielectric_constant": 20.1, "mean_born_charges_e": {"Ge": 3.7, "Hf": 5.01, "O": -2.47, "Te": 4.64}}, "run_times": ["r²SCAN+rVV10 relaxation, perturbation theory with a field and Allen–Feldman sums in our DFT code, 6 runs (99 to 102 atoms): 720 to 908 s each on 16 vCPUs (AMD EPYC)."]}